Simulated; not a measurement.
{"formula": "HfVIrAl", "space_group": "F-43m", "property": "relaxed structure and formation energy", "method": {"name": "r²SCAN", "program": "dft", "known_error": "On alloys and other crystals with few anions or none in our tests, it missed measured formation enthalpies by 0.05 eV per atom and volumes by 1.5% on average. Its competing phases and elements may have used any of our builds. Put on one zero, their energies agreed within 0.13 meV per atom in nine of ten, but about one magnetic run in fifty ended in another state."}, "notes": ["A learned potential took the relaxation's first steps, and DFT finished it. No distortion of lower symmetry was looked for, except any that an order of spins or orbitals brings, so the crystal may be unstable against one.", "The values with spin–orbit coupling rest on a further run, with no atom moved and the spins started along c. All the others leave it out.", "The hull is built from a list of measured and predicted phases of these elements, in the same method. Most of those were relaxed by a learned potential and then loosely by DFT, which in a few left the potential's cell as it was.", "In our tests the cohesive energies of 22 transition metals missed by 0.4 eV per atom on average, and a compound carries its elements' errors in proportion.", "Our list of phases has no other structure of this formula, so none was compared.", "In an intermetallic compound, boride, carbide or silicide of a transition metal, the gap in r²SCAN can be too wide as well as too narrow.", "r²SCAN can choose the wrong magnetic order, or give one to a crystal that really has none."], "values": {"formation_energy_eV_per_atom": -0.841, "energy_above_hull_meV_per_atom": 0, "cohesive_energy_eV_per_atom": 6.28, "band_gap_eV": 0.76, "gap_is_direct": false, "least_direct_gap_eV": 1.12, "density_g_per_cm3": 11.75, "volume_Å3_per_atom": 15.85, "magnetic_order": "ferromagnetic", "kind_of_order_is_decided_in_this_method": true, "net_moment_μB_per_formula_unit": 3.0, "formation_energy_with_spin_orbit_eV_per_atom": -0.844, "band_gap_with_spin_orbit_eV": 0.72, "dimensions_of_bonding": 3, "is_polar": false, "nearest_neighbours_Å": {"Hf–Ir": 2.74, "Hf–V": 2.74, "V–Al": 2.74}, "neighbours": {"Hf": "4 V at 2.74 Å, 4 Ir at 2.74 Å and 6 Al at 3.16 Å", "V": "4 Al at 2.74 Å, 4 Hf at 2.74 Å and 6 Ir at 3.16 Å", "Ir": "4 Hf at 2.74 Å, 4 Al at 2.74 Å and 6 V at 3.16 Å", "Al": "4 V at 2.74 Å, 4 Ir at 2.74 Å and 6 Hf at 3.16 Å"}, "lowest_mixture_of_other_formulas": [{"formula": "HfIrAl", "space_group": "Pnma", "share_of_atoms": 0.625, "formation_energy_eV_per_atom": -1.016, "structure_is_from": "OQMD"}, {"formula": "V3Al", "space_group": "Fm-3m", "share_of_atoms": 0.167, "formation_energy_eV_per_atom": -0.278, "structure_is_from": "our own calculations"}, {"formula": "Hf2V3Ir", "space_group": "R-3m", "share_of_atoms": 0.125, "formation_energy_eV_per_atom": -0.52, "structure_is_from": "Alexandria"}, {"formula": "V3Ir", "space_group": "Pm-3n", "share_of_atoms": 0.083, "formation_energy_eV_per_atom": -0.563, "structure_is_from": "the Materials Project"}], "energy_above_that_mixture_meV_per_atom": -48}, "structure": {"cell": {"a": 6.33}, "sites": [["Hf", "4a", 0, 0, 0], ["V", "4c", 0.25, 0.25, 0.25], ["Ir", "4d", 0.75, 0.75, 0.75], ["Al", "4b", 0.5, 0.5, 0.5]], "relaxed_in": "r²SCAN", "before_relaxation": {"source": "a calculated one from the Alexandria database", "space_group": "F-43m", "cell": {"a": 6.356}, "sites": [["Hf", "4a", 0, 0, 0], ["V", "4c", 0.25, 0.25, 0.25], ["Ir", "4d", 0.75, 0.75, 0.75], ["Al", "4b", 0.5, 0.5, 0.5]]}}, "notes_on_the_results": {"notes": ["The formation energy is relative to hcp Hf, bcc V, fcc Ir and fcc Al.", "The band gap runs from the top of the valence bands at Γ in the majority spin to the bottom of the conduction bands at a point near k = (0.54, 0.54, 0) in the other. The least direct gap within one spin lies at Γ. Here k is in the reciprocal axes of the conventional cell."]}, "run_times": {"relaxation_and_ground_state": ["The learned potential PET-OMat, first guess at the structure, which DFT may not use (4 atoms): 11 s on 4 vCPUs (Intel Xeon).", "r²SCAN single point, 12 runs: from 5 s (4 atoms, 7×7×7 k-mesh, light settings) to 31 s (16 atoms, 128 k-points, spin-polarised, light settings) on 4 vCPUs (AMD EPYC), summing to 2.5 min.", "r²SCAN relaxation (4 atoms, 7×7×7 k-mesh, spin-polarised, 4 steps): 13 s on 4 vCPUs (AMD EPYC).", "r²SCAN relaxation (8 atoms, 338 k-points, spin-polarised, 4 steps): 12 s on 16 vCPUs (AMD EPYC).", "r²SCAN single point with band energies, 3 runs (4 atoms, spin-polarised): from 6 s (6×6×6 k-mesh, bands at 11 k-points) to 19 s (9×9×9 k-mesh, bands at 74 k-points) on 4 vCPUs (AMD EPYC), summing to 33 s.", "r²SCAN+SOC single point with band energies (4 atoms, 6×6×6 k-mesh, bands at 11 k-points): 11 s on 4 vCPUs (AMD EPYC).", "Together these used 18 vCPU-minutes."]}}